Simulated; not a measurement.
{"formula": "MoMnCo4", "space_group": "F-43m", "property": "magnetic ground state among collinear orders", "method": {"name": "r²SCAN", "program": "dft", "known_error": "On metals of V to Ni other than oxides and halides in our tests, it told rightly whether a magnet has a net moment or is an antiferromagnet in 82 of 96, made strong magnets' net moments 14% too large on average, and gave moments to 13 of 22 that have no magnetic order. Its competing phases and elements may have used any of our builds. Put on one zero, their energies agreed within 0.13 meV per atom in nine of ten, but about one magnetic run in fifty ended in another state."}, "notes": ["The moments are spins alone, and a site's is that within a sphere whose radius is about 0.4 of its atom's shortest bond.", "Moments that are too large can reverse the polarisation's sign, as they do in iron.", "r²SCAN puts the magnetic metals Cr, Fe and Co too low in energy beside many of their compounds, so one that has been made can seem unstable, most of all where that element is among its competing phases.", "In our tests r²SCAN made most magnetic metals' net moments too large, a few by over half. A weak moment can be several times too large, and even a large one may not be real."], "caution": "Some of these results are doubtful; see the notes after them.", "structure": {"cell": {"a": 6.613}, "sites": [["Mo", "4a", 0, 0, 0], ["Mn", "4c", 0.25, 0.25, 0.25], ["Co", "16e", 0.6239, 0.6239, 0.6239]], "relaxed_in": "r²SCAN", "starting_structure": "a calculated one from the Alexandria database"}, "values": {"magnetic_order": "ferrimagnetic", "kind_of_order_is_decided_in_this_method": true, "net_moment_μB_per_formula_unit": 9.33, "magnetisation_T": 1.5, "site_moments_μB": {"Mo": -0.72, "Mn": 3.53, "Co": 1.79}, "spin_polarisation_at_fermi_level_percent": -15, "list_of_orders": [{"order": "parallel spins on Mn and Co with Mo opposed", "energy_meV_per_magnetic_atom": 0}, {"order": "spins opposed in none of the Co–Co pairs at 2.32 Å, half at 2.36 Å and 1/4 of the Co–Mn pairs at 2.74 Å", "energy_meV_per_magnetic_atom": 62}, {"order": "spins opposed in none of the Co–Co pairs at 2.32 Å, half at 2.36 Å and 3/4 of the Co–Mn pairs at 2.74 Å", "energy_meV_per_magnetic_atom": 112}, {"order": "Co opposed to Mn (spins opposed in none of the Co–Co pairs at 2.32 Å, none at 2.36 Å and all of the Co–Mn pairs at 2.74 Å)", "energy_meV_per_magnetic_atom": 130}]}, "ground_state": {"method": "r²SCAN", "program": "dft", "energy_above_hull_meV_per_atom": 130}, "notes_on_the_results": {"notes": ["By their coarse meshes of k-points, the list's energies can be several meV off.", "The polarisation is averaged over about 0.1 eV, and is negative since it favours the minority spin.", "This is the lowest state found from 11 collinear starts. The list's distances and energies, per Mn or Co atom, are from rougher runs with fewer k-points, on the structure relaxed from parallel spins. With the two compared states relaxed and with the full k-points, the best other state whose large spins aren't parallel lies 45 meV per Mn or Co atom higher. The list leaves out further states, from +120 up.", "The best other state, which lay at +62 meV per Mn or Co atom in the rougher runs, has relaxed into a structure that differs from the ground state's by a strain of up to 3.3% and shifts of up to 0.06 Å. A start with parallel spins that is relaxed from there reaches no clearly lower form."]}}